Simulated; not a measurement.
{"material": "Ta5Si3", "space_group": "I4/mcm (140)", "method": "Plane-wave PAW DFT in our DFT code, on a perfect, fully ordered crystal, which may really be disordered, or stable only at another pressure or temperature. The main method, r²SCAN, relaxed it at 0 K within its space group, and searched its primitive cell for a lower electronic or magnetic state. Its Fermi surface is in r²SCAN, PBEsol, LAK (the meta-GGA of Lebeda, Aschebrock and Kümmel), HSE06 and r²SCAN with spin–orbit coupling, all from that structure and any moments, with no further search. Spin–orbit coupling is left out unless it's named. The interpolated bands were cut into sheets at a row of energies, for a thermal mean at 295 K, and Chambers's formula was summed over the electrons' semiclassical orbits on them, without magnetic breakdown. Except in any section on phonons, the scattering isn't calculated. Every state is assumed to have either the same mean free path λ or the same relaxation time, whose size then cancels from the weak-field Hall coefficient. In r²SCAN, PBEsol, LAK, HSE06 and r²SCAN with spin–orbit coupling the sheets are the program's coarser ones, since the run with the usual ones failed. The Hall tensors for assumed scattering in r²SCAN, PBEsol, LAK, HSE06 and r²SCAN with spin–orbit coupling, at 295 K, and any bands' parts of them, come instead from further runs, in which our own code summed the weak-field limit of Chambers's formula over the sheets' triangles, with no orbits. Those sheets were cut at the usual accuracy, though in r²SCAN, PBEsol, LAK, HSE06 and r²SCAN with spin–orbit coupling without the program's optional refinement.", "definitions": "The Hall tensor R is that of E = (R B) × J, and is negative for electrons. Its mean is a third of its trace. The Hall density is 1/|eR|, from that mean, and counts the carriers only for a single round pocket. ρλ is the resistivity times an equal path, and its mean is that of the mean conductivity. The Hall mobility is the size of the mean R over the mean resistivity, so in an anisotropic metal it mixes directions. It's left out where the anisotropy is extreme, or puts it above the mobility for every choice of axes. The ballistic conductance is per area of the named plane. x lies along a, y in the plane of a and b, and z at right angles to both.", "tests": "Our tests, as shares of a Hall tensor's largest component (or of 0.5e-10 m³/C, if that is more), for assumed scattering: in the main method, finer meshes and sheets moved about 4,000 metals' tensors at 0 K by a median 0.3%, about one in 100 by over 10%, and the worst by 56%. Our own sum over the triangles stands in for the orbits where the usual sheets failed, where ρλ differs over tenfold between directions, or where the tensors at 0 and 295 K lie very far apart. In PBEsol, VASP with BoltzTraP2 repeated 131 cells of up to 8 atoms within a median 2.5% for equal paths and 5% for equal times, though a tenth were over about 20% off, and the worst 73%. The finer settings moved the mean transverse magnetoresistance at 100 T nm by a median 0.3% of itself and up to 20%, where it's over 0.001%. HSE06's k-mesh is twice as coarse as the others', and neither it nor the phonons' meshes were tested.", "lab_check": "Our Hall coefficients missed their lab check, which was fixed beforehand for equal paths. In 15 nonmagnetic compounds at room temperature, two of them silicides and none an aluminide, the main method's differed from the measured ones by a median 59%, with one sign wrong, and 5 of 14 elements' signs were wrong too. For equal times the compounds' differed by 57%, with no sign wrong. With the phonons' own scattering they differed by 39%, with no sign wrong, in the 14 that gave a value. Most of the measurements are of films or were read off figures, and three doubtful ones were left out. Other studies of three of our worst misses, which we looked for only afterwards, differ from those used by up to tenfold and lie nearer to ours, so these figures may overstate our errors up to twofold.", "series": ["The Si–Ta system: Hall coefficients", "Crystals in I4/mcm with 2+4 Si and 2+8 X in the primitive cell: Hall coefficients", "Crystals in I4/mcm with 2+8 Ta and 2+4 X in the primitive cell: Hall coefficients"], "doubts": ["Some of these results are doubtful; see the notes after them."], "with_the_phonons'_scattering": "Its phonons weren't calculated, so its stability is unchecked too.", "Hall_coefficient_at_295_K_for_assumed_scattering_1e-10_m3_C": {"r²SCAN": {"equal_mean_free_paths": {"field along a": -4.28, "field along c": -5.39, "mean": -4.65}, "equal_relaxation_times": {"field along a": -4.58, "field along c": -7.41, "mean": -5.52}}, "PBEsol": {"equal_mean_free_paths": {"field along a": -4.38, "field along c": -5.04, "mean": -4.6}, "equal_relaxation_times": {"field along a": -4.87, "field along c": -7.69, "mean": -5.81}}, "LAK": {"equal_mean_free_paths": {"field along a": -4.12, "field along c": -5.5, "mean": -4.58}, "equal_relaxation_times": {"field along a": -4.3, "field along c": -7.07, "mean": -5.22}}, "HSE06": {"equal_mean_free_paths": {"field along a": -4.09, "field along c": -5.5, "mean": -4.56}, "equal_relaxation_times": {"field along a": -4.3, "field along c": -7.2, "mean": -5.26}}, "r²SCAN with spin–orbit coupling": {"equal_mean_free_paths": {"field along a": -3.88, "field along c": -6.59, "mean": -4.78}, "equal_relaxation_times": {"field along a": -5.27, "field along c": -7.43, "mean": -5.99}}}, "its_mean_for_equal_paths": {"sign": "All 5 methods with a value have it negative, though they share that assumption.", "range_across_methods_1e-10_m3_C": 0.22, "as_percent_of_their_mean_size": 4.7}, "from_that_mean": {"r²SCAN": {"sign": "as of electrons", "Hall_density_1e22_per_cm3": 1.34, "Hall_density_per_atom": 0.212, "Hall_mobility_for_each_nm_of_path_cm2_V_s": 2.7}, "PBEsol": {"sign": "as of electrons", "Hall_density_1e22_per_cm3": 1.36, "Hall_density_per_atom": 0.214, "Hall_mobility_for_each_nm_of_path_cm2_V_s": 2.68}, "LAK": {"sign": "as of electrons", "Hall_density_1e22_per_cm3": 1.36, "Hall_density_per_atom": 0.215, "Hall_mobility_for_each_nm_of_path_cm2_V_s": 2.66}, "HSE06": {"sign": "as of electrons", "Hall_density_1e22_per_cm3": 1.37, "Hall_density_per_atom": 0.216, "Hall_mobility_for_each_nm_of_path_cm2_V_s": 2.64}, "r²SCAN with spin–orbit coupling": {"sign": "as of electrons", "Hall_density_1e22_per_cm3": 1.3, "Hall_density_per_atom": 0.206, "Hall_mobility_for_each_nm_of_path_cm2_V_s": 2.61}}, "by_band_in_r²SCAN_for_equal_paths": {"about": "The bands near the Fermi level, upwards in energy, but for those with next to no part. Two that a screw axis sticks together on a face of the zone count as one.", "bands": [{"percent_of_the_conductivity": 0.5, "part_of_the_mean_Hall_coefficient_1e-10_m3_C": 0.376}, {"percent_of_the_conductivity": 52.9, "part_of_the_mean_Hall_coefficient_1e-10_m3_C": 1.76}, {"percent_of_the_conductivity": 29.7, "part_of_the_mean_Hall_coefficient_1e-10_m3_C": -3.39}, {"percent_of_the_conductivity": 10.3, "part_of_the_mean_Hall_coefficient_1e-10_m3_C": -1.95}, {"percent_of_the_conductivity": 5.7, "part_of_the_mean_Hall_coefficient_1e-10_m3_C": -1.09}, {"percent_of_the_conductivity": 0.7, "part_of_the_mean_Hall_coefficient_1e-10_m3_C": -0.291}, {"percent_of_the_conductivity": 0.2, "part_of_the_mean_Hall_coefficient_1e-10_m3_C": -0.07}]}, "magnetoresistance": {"about": "The rise of the resistivity in a field, in % and to no finer than 0.001, for equal paths. It depends only on the field times the path. A mean is over fields and currents along x, y and z. These values have no lab check.", "transverse_mean": {"r²SCAN": {"100 T nm": 3.6, "1000 T nm": 65.0}, "PBEsol": {"100 T nm": 3.7, "1000 T nm": 66.0}, "LAK": {"100 T nm": 3.7, "1000 T nm": 65.0}, "HSE06": {"100 T nm": 3.5, "1000 T nm": 63.0}, "r²SCAN with spin–orbit coupling": {"100 T nm": 2.8, "1000 T nm": 65.0}}, "longitudinal_mean": {"r²SCAN": {"100 T nm": 2.0, "1000 T nm": 28.0}, "PBEsol": {"100 T nm": 2.0, "1000 T nm": 27.0}, "LAK": {"100 T nm": 2.0, "1000 T nm": 28.0}, "HSE06": {"100 T nm": 1.9, "1000 T nm": 28.0}, "r²SCAN with spin–orbit coupling": {"100 T nm": 1.4, "1000 T nm": 24.0}}, "in_r²SCAN_at_100_T_nm": {"field along x": {"current along x": 2.1, "current along y": 3.1, "current along z": 5.2}, "field along y": {"current along x": 3.1, "current along y": 2.1, "current along z": 5.2}, "field along z": {"current along x": 2.6, "current along y": 2.6, "current along z": 1.7}}}, "Fermi_surface": {"r²SCAN": {"rho_lambda_1e-16_ohm_m2": {"along a": 17.8, "along c": 16.3, "mean": 17.3}, "mean_speed_1e5_m_s": 5.63, "ballistic_conductance_1e15_S_m2": {"(001)": 0.446, "(100)": 0.421, "(110)": 0.428, "(101)": 0.431, "(111)": 0.434}}, "PBEsol": {"rho_lambda_1e-16_ohm_m2": {"along a": 18.0, "along c": 15.6, "mean": 17.1}, "mean_speed_1e5_m_s": 5.27, "ballistic_conductance_1e15_S_m2": {"(001)": 0.455, "(100)": 0.417, "(110)": 0.424, "(101)": 0.432, "(111)": 0.434}}, "LAK": {"rho_lambda_1e-16_ohm_m2": {"along a": 17.5, "along c": 16.5, "mean": 17.2}, "mean_speed_1e5_m_s": 5.81, "ballistic_conductance_1e15_S_m2": {"(001)": 0.442, "(100)": 0.425, "(110)": 0.433, "(101)": 0.433, "(111)": 0.437}}, "HSE06": {"rho_lambda_1e-16_ohm_m2": {"along a": 17.6, "along c": 16.6, "mean": 17.3}, "mean_speed_1e5_m_s": 6.45, "ballistic_conductance_1e15_S_m2": {"(001)": 0.441, "(100)": 0.424, "(110)": 0.432, "(101)": 0.431, "(111)": 0.435}}, "r²SCAN with spin–orbit coupling": {"rho_lambda_1e-16_ohm_m2": {"along a": 18.1, "along c": 18.8, "mean": 18.4}, "mean_speed_1e5_m_s": 4.86, "ballistic_conductance_1e15_S_m2": {"(001)": 0.391, "(100)": 0.405, "(110)": 0.41, "(101)": 0.408, "(111)": 0.414}}}, "at_0_K": {"Hall_coefficient_1e-10_m3_C": {"r²SCAN": {"equal_mean_free_paths": {"field along a": -3.87, "field along c": -5.2, "mean": -4.32}, "equal_relaxation_times": {"field along a": -4.31, "field along c": -7.15, "mean": -5.25}}}, "largest_change_of_a_component_with_finer_meshes_and_sheets_in_r²SCAN": {"equal_mean_free_paths": {"1e-10_m3_C": 0.004, "percent_of_the_largest_component": 0.1}, "equal_relaxation_times": {"1e-10_m3_C": 0.009, "percent_of_the_largest_component": 0.1}}}, "copper_calculated_likewise": {"Hall_coefficient_at_295_K_1e-10_m3_C": {"with_the_phonons'_scattering": {"r²SCAN": -0.399, "PBEsol": -0.389, "RPBE": -0.477}, "equal_mean_free_paths": {"r²SCAN": -0.357, "PBEsol": -0.358, "LAK": -0.35, "HSE06": -0.375}, "equal_relaxation_times": {"r²SCAN": -0.452, "PBEsol": -0.453, "LAK": -0.444, "HSE06": -0.472}}, "transverse_magnetoresistance_at_100_T_nm_percent": {"r²SCAN": 0.027, "PBEsol": 0.027, "LAK": 0.027, "HSE06": 0.028}}, "structure_in_r²SCAN": {"conventional_cell": {"lengths_A": [6.5264, 6.5264, 11.856], "angles_deg": [90.0, 90.0, 90.0]}, "primitive_vectors_A": [[-3.2632, 3.2632, 5.928], [3.2632, -3.2632, 5.928], [3.2632, 3.2632, -5.928]], "fractional_sites": [["Ta", 0.0, 0.0, 0.0], ["Ta", 0.5, 0.5, 0.0], ["Ta", 0.8149, 0.3149, 0.8302], ["Ta", 0.4848, 0.9848, 0.1698], ["Ta", 0.3149, 0.4848, 0.5], ["Ta", 0.9848, 0.8149, 0.5], ["Ta", 0.0152, 0.1851, 0.5], ["Ta", 0.6851, 0.5152, 0.5], ["Ta", 0.5152, 0.0152, 0.8302], ["Ta", 0.1851, 0.6851, 0.1698], ["Si", 0.25, 0.25, 0.0], ["Si", 0.75, 0.75, 0.0], ["Si", 0.8703, 0.3703, 0.2407], ["Si", 0.1297, 0.6297, 0.7593], ["Si", 0.3703, 0.1297, 0.5], ["Si", 0.6297, 0.8703, 0.5]]}, "notes_on_the_results": {"doubts": ["In HSE06 the program warned of a possible lower state, with a gap or unpaired spins, though true metals can get that warning too. None was searched for."]}, "run_times": ["r²SCAN relaxation of the crystal, with a search for lower electronic states, in our DFT code (16 atoms): 1,051 s on 32 vCPUs (Intel Xeon).", "r²SCAN Fermi sheets at 295 K, with their orbits in a magnetic field, in our DFT code, in which at least one calculation stopped for want of memory: 102 s on 16 vCPUs (AMD EPYC).", "r²SCAN Fermi sheets at 295 K, with their orbits in a magnetic field, in our DFT code (16 atoms): 356 s on 16 vCPUs (Intel Xeon).", "r²SCAN Fermi sheets at 0 K, with their orbits in a magnetic field, in our DFT code, 2 runs (16 atoms): 68 to 209 s each on 16 vCPUs (Intel Xeon).", "PBEsol Fermi sheets at 295 K, with their orbits in a magnetic field, in our DFT code, in which at least one calculation stopped for want of memory: 106 s on 16 vCPUs (AMD EPYC 9R45).", "PBEsol Fermi sheets at 295 K, with their orbits in a magnetic field, in our DFT code (16 atoms): 321 s on 16 vCPUs (AMD EPYC 9755).", "LAK Fermi sheets at 295 K, with their orbits in a magnetic field, in our DFT code, in which at least one calculation stopped for want of memory: 252 s on 16 vCPUs (AMD EPYC 9755).", "LAK Fermi sheets at 295 K, with their orbits in a magnetic field, in our DFT code (16 atoms): 213 s on 16 vCPUs (Intel Xeon).", "HSE06 Fermi sheets at 295 K, with their orbits in a magnetic field, in our DFT code, in which at least one calculation stopped for want of memory: 430 s on 16 vCPUs (Intel Xeon).", "HSE06 Fermi sheets at 295 K, with their orbits in a magnetic field, in our DFT code (16 atoms): 167 s on 16 vCPUs (AMD EPYC 9R45).", "r²SCAN with spin–orbit coupling Fermi sheets at 295 K, with their orbits in a magnetic field, in our DFT code, in which at least one calculation stopped for want of memory: 2,030 s on 16 vCPUs (Intel Xeon).", "r²SCAN with spin–orbit coupling Fermi sheets at 295 K, with their orbits in a magnetic field, in our DFT code (16 atoms): 423 s on 16 vCPUs (AMD EPYC 9755).", "r²SCAN Fermi sheets at 295 K, for the sum over their triangles, in our DFT code, in which at least one calculation stopped for want of memory: 79 s on 16 vCPUs (AMD EPYC).", "r²SCAN Fermi sheets at 295 K, for the sum over their triangles, in our DFT code (16 atoms): 153 s on 32 vCPUs (Intel Xeon).", "PBEsol Fermi sheets at 295 K, for the sum over their triangles, in our DFT code, in which at least one calculation stopped for want of memory: 129 s on 16 vCPUs (Intel Xeon).", "PBEsol Fermi sheets at 295 K, for the sum over their triangles, in our DFT code (16 atoms): 73 s on 32 vCPUs (AMD EPYC).", "LAK Fermi sheets at 295 K, for the sum over their triangles, in our DFT code, in which at least one calculation stopped for want of memory: 130 s on 16 vCPUs (AMD EPYC).", "LAK Fermi sheets at 295 K, for the sum over their triangles, in our DFT code (16 atoms): 190 s on 32 vCPUs (AMD EPYC).", "HSE06 Fermi sheets at 295 K, for the sum over their triangles, in our DFT code, in which at least one calculation stopped for want of memory: 229 s on 16 vCPUs (AMD EPYC).", "HSE06 Fermi sheets at 295 K, for the sum over their triangles, in our DFT code (16 atoms): 121 s on 32 vCPUs (AMD EPYC).", "r²SCAN with spin–orbit coupling Fermi sheets at 295 K, for the sum over their triangles, in our DFT code, in which at least one calculation stopped for want of memory: 355 s on 16 vCPUs (Intel Xeon).", "r²SCAN with spin–orbit coupling Fermi sheets at 295 K, for the sum over their triangles, in our DFT code (16 atoms): 160 s on 32 vCPUs (AMD EPYC)."]}